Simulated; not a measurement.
{"formula": "WMoO6", "space_group": "Amm2", "property": "point defect", "of": {"defect": "interstitial W"}, "method": {"name": "HSE06 supercell at one k-point, with the atoms held where r²SCAN left them after a search in PBEsol, and corrected for its size", "program": "VASP 6.6.1, with our DFT code for the band gap and the permittivities, and pydefect 0.10.1 for the correction", "known_error": "This sort of defect wasn't checked systematically, but donors' levels deeper than 0.1 eV were 0.3 eV from measured ones on average, and anion vacancies' 0.5 eV."}, "notes": ["Charges from +6 to +2 were calculated, in a supercell of 64 atoms whose images lie 10.7 Å apart. There, at one mean-value k-point, away from Γ, VASP relaxed four defect structures with PBEsol, and then, with r²SCAN, the best at each charge that the defect held. A relaxation stops, often at its first step in the second functional, once it is predicted to gain under 4 meV more in the first or 8 meV in the second, and that gain is counted. One that runs out of steps may have up to 50 meV left. The size correction (after Kumagai and Oba) uses a static permittivity of 9 to 176 by axis.", "Each charge's spin was chosen in PBEsol, at a k-point that splits degenerate levels, so a higher one may be the true one. Only its likeliest places were calculated, so a lower one may have been missed. Only the nearest neighbours are listed, so longer bonds may be left out.", "In such a compound of Mo and W, HSE06's gap may be too wide as well as too narrow, and the levels' depths err with it.", "The remaining notes are on the crystal's structure and ground state.", "The gap in r²SCAN is typically 20 to 30% too narrow, by our tests."], "caution": "Some of these results are doubtful; see the notes after them.", "structure": {"cell": {"a": 7.364, "b": 5.512, "c": 5.559}, "sites": [["W", "2a", 0, 0, 0], ["Mo", "2b", 0.5, 0, 0.1482], ["O", "4c", 0.2509, 0, 0.0693], ["O", "4d", 0, 0.2455, 0.7965], ["O", "4e", 0.5, 0.2443, 0.3425]], "relaxed_in": "r²SCAN", "starting_structure": "a calculated one from the Materials Project"}, "values": {"host_band_gap_eV": 2.73, "stable_charges": null, "transition_levels": [{"charges": "+6/+5", "above_valence_band_eV": 1.9, "below_conduction_band_eV": 0.83}, {"charges": "+5/+4", "above_valence_band_eV": null, "below_conduction_band_eV": null}, {"charges": "+4/+3", "above_valence_band_eV": null, "below_conduction_band_eV": null}, {"charges": "+3/+2", "above_valence_band_eV": null, "below_conduction_band_eV": null}, {"charges": "+2/+1", "above_valence_band_eV": null, "below_conduction_band_eV": null}, {"charges": "+1/0", "above_valence_band_eV": null, "below_conduction_band_eV": null}]}, "ground_state": {"method": "r²SCAN", "program": "our DFT code", "energy_above_hull_meV_per_atom": 7, "magnetic_order": "none"}, "notes_on_the_results": {"notes": ["VASP then ran HSE06 on three of the defect's structures and on the perfect cell, with the atoms held. Those are the states that were stable in r²SCAN or might become so, and the hybrid hasn't tested any other charge. The valence-band top is the perfect cell's highest level, moved by r²SCAN's step from its k-point to the true top, and the gap of 2.7 eV is HSE06's by our DFT code. These values leave out spin–orbit coupling, which narrows the ground state's gap by 0.07 eV.", "As the Fermi level rises through the gap, the defect's charge seems to go from +6 to +5, then +4, then +3, then +2, then +1, then 0. (+6/+5) lies 1.90 eV above the valence-band top and 0.83 eV below the conduction-band bottom. (+5/+4) isn't settled: at a charge of +4, a further electron may well be held like the one before it, but this method can't show by how much. (+4/+3) isn't settled: at a charge of +4, a further electron may well be held like the one before it, but this method can't show by how much. (+3/+2) isn't settled: at a charge of +3, a further electron may well be held like the one before it, but this method can't show by how much. (+2/+1) isn't settled: at a charge of +2, a further electron may well be held like the one before it, but this method can't show by how much. (+1/0) isn't settled: at a charge of +1, a further electron may well be held like the one before it, but this method can't show by how much. It isn't known whether the defect can turn negative.", "Counting from the valence-band top, the study from r²SCAN's energies, in the same gap, has (+6/+5) at 1.71 eV; (+5/+4) not settled; (+4/+3) not settled; (+3/+2) not settled; (+2/+1) not settled; (+1/0) not settled. That study's energy at a charge of +5 isn't plain r²SCAN's, whose self-interaction tends to spread a carrier. The trapped electron's energy is taken from its orbital, as calculated in the same structure without that carrier. Not all of that study's levels are settled.", "At a charge of +5, with one unpaired electron and 54% of the atoms' spin on two Mo, it has 6 O at 1.83 to 2.23 Å, and 3 O atoms have moved 0.9 to 1.0 Å towards it. At a charge of +6, it has 4 O at 1.82 to 1.88 Å, and 3 O atoms have moved 0.8 to 0.9 Å towards it.", "At a charge of +5, HSE06 leaves a force of 1.5 eV/Å, net of any in the perfect cell, on an atom, so that state might gain up to some tenths of an eV by relaxing. With self-interaction taken out, the study in r²SCAN traps an electron 1.02 eV from the conduction-band bottom, at a charge of +5. Methods can differ by half an eV or more on such a carrier, even on one structure.", "Where W has a partly filled d or f shell, its levels are less sure, since its structures and spins are r²SCAN's, and a hybrid too can misplace such a shell. At a charge of +6 the correction for the cell's size is 1.7 eV. It takes the charge as a point, and hasn't been tested here at so high a charge, so what rests on that state is less sure than usual.", "Another form of this crystal is 4 meV per atom lower, so this one may be unstable to a distortion that this supercell can't hold."]}, "run_times": {"this_property": ["Our DFT code, r²SCAN single point (8 atoms, 72 k-points): 5 s on 4 vCPUs (AMD EPYC).", "Our DFT code, HSE06 single point with band energies (8 atoms, 72 k-points, bands at 2 k-points): 24 s on 16 vCPUs (AMD EPYC).", "Our DFT code, r²SCAN single point with band energies (8 atoms, 200 k-points, bands at 4 k-points): 11 s on 4 vCPUs (AMD EPYC).", "Our DFT code, r²SCAN DFPT Γ-point phonons, permittivity and Born charges with their ground state (8 atoms, 128 k-points, further k-points of its own for the field's response): 18 s on 16 vCPUs (AMD EPYC).", "Our DFT code, r²SCAN DFPT Γ-point phonons with their ground state (8 atoms, 512 k-points): 22 s on 16 vCPUs (AMD EPYC).", "pydefect, finite-size charge corrections, 20 runs: 3 to 10 s each on 4 vCPUs (AMD EPYC), summing to 85 s.", "Its runs, timed or not, include those on the perfect crystal, and the semilocal search for the defect's structures."]}}